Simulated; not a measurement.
{"formula": "Au2Zn2Al", "space_group": "Pmmn", "property": "orbital make-up of the electronic states", "method": {"name": "r²SCAN, with Löwdin's projections of the states", "program": "our DFT code", "known_error": "In our tests on 61 crystals, our DFT code and VASP agreed within 0.05 eV on a centre and 1 point on a share nine times in ten, but another choice of orbitals often changes a share by 10 to 60% of itself, and typically moves a centre by 0.1 eV, or by 0.3 for an early metal's d and 0.7 for a metal's p."}, "notes": ["Our DFT code projects the states on free atoms' orbitals, made orthogonal by Löwdin's method, and our own script averages over energy, so counts and shares are approximate.", "A shell's centre is the mean energy of the middle 80% of its filled states, over all its element's atoms, and its marks are the means around their 10% and 90% points. Its count includes its share of the bonds, so a formally empty shell has one too.", "In our tests against measurement (in arXiv:1505.05245 and arXiv:2007.11150), r²SCAN put the d states of Zn and Cd 1.6 to 3.2 eV too high.", "Energies are from the Fermi level, and states are counted down to −12 eV, or −17 for Zn 3d and Al 3p. A shell may have gaps between its marks, so its centre is a mean and needn't be a level. Weight in a distant band can pull a mark far out, and the centre too.", "Densities of states are of both spins, and are converged to about 5%, except beside narrow peaks and in dips. Those at the Fermi level are averaged over about 0.1 eV, so beside a steep edge they take in its tail.", "These states are calculated without spin–orbit coupling, which would split Au 5d."], "caution": "Some of these results are doubtful; see the notes after them.", "values": {"filled_shells": {"Au 5d": {"electrons_per_atom": 9.7, "centre_eV": -5.48, "lower_mark_eV": -7.3, "upper_mark_eV": -4.1}, "Zn 3d": {"electrons_per_atom": 10.0, "centre_eV": -7.55, "lower_mark_eV": -8.0, "upper_mark_eV": -6.4}, "Al 3p": {"electrons_per_atom": 2.8, "centre_eV": -3.96, "lower_mark_eV": -8.1, "upper_mark_eV": -0.6}}, "states_at_the_fermi_level_per_eV_per_atom": 0.3, "mean_states_per_eV_per_atom_in_ranges_from_the_fermi_level": {"−1.5 to 0 eV": 0.31, "−0.3 to 0 eV": 0.29, "0 to 0.3 eV": 0.28, "0 to 1.5 eV": 0.24}, "shares_at_the_fermi_level_percent": {"Al 3p": 30, "Au 5d": 9, "Zn 3d": 1, "the rest": 60}, "states_at_the_fermi_level_per_eV_per_atom_of_its_element": {"Au 5d": 0.068, "Zn 3d": 0.008, "Al 3p": 0.45}}, "structure": {"origin_choice": 2, "cell": {"a": 4.349, "b": 4.358, "c": 9.111}, "sites": [["Au", "2a", 0.25, 0.25, 0.0226], ["Au", "2a", 0.25, 0.25, 0.6611], ["Zn", "2b", 0.25, 0.75, 0.501], ["Zn", "2b", 0.25, 0.75, 0.8127], ["Al", "2b", 0.25, 0.75, 0.1838]], "relaxed_in": "r²SCAN", "starting_structure": "a calculated one from the Alexandria database"}, "ground_state": {"method": "r²SCAN", "program": "our DFT code", "energy_above_hull_meV_per_atom": 51, "magnetic_order": "none"}, "notes_on_the_results": {"notes": ["Within 1.5 eV of the Fermi level the density of states, per eV and atom and averaged over about 0.1 eV, is highest (0.33) at −1.45 eV. Within 1.5 eV of the Fermi level it is lowest (0.19) at the upper end of that range.", "The rest of the states lies in shells that aren't named, such as most elements' outer s, or in no orbital, as between the atoms. At the Fermi level it is so large that the named shells are a poor description. Most metals' empty p shells aren't projected on, so their neighbours' counts and shares take in part of that weight.", "The remaining notes are on the crystal's structure and ground state.", "The crystal lies 51 meV per atom above another structure of this formula, one from our own calculations in space group P2_1/m."]}, "run_times": {"this_property": ["Our DFT code, r²SCAN single point with density of states (10 atoms, 256 k-points, 1,800-point k-mesh for the density of states): 23 s on 16 vCPUs (AMD EPYC)."]}}